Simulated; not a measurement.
{"formula": "MgBe2Se3", "space_group": "Cc", "property": "second-order optical susceptibility", "method": {"name": "r²SCAN perturbation theory to third order, for the electrons at low frequency with the ions held", "program": "The DFT code, with our own scripts for the figures over directions", "known_error": "In our tests on 17 crystals with gaps over 1.5 eV in r²SCAN, a main entry was typically 15% from the one measured with infrared light and at worst 3 times it, in NaNO₂, and small entries were far rougher."}, "notes": ["The response has local fields but no excitons, and keeps r²SCAN's own gap, which is about 3.5 eV on its k-mesh, though a mesh can miss the band edges.", "d is half of χ⁽²⁾, in Voigt's notation with x along a, y along b and z normal to both. Symmetry, and Kleinman's at low frequency, gives the entries that aren't listed, and all change sign in the inverted crystal.", "A powder's d is Kurtz and Perry's root mean square over orientations, which ignores phase matching. The largest d is a size, without its sign.", "Miller's ratio is the powder's d over the cube of the mean linear susceptibility.", "The remaining notes are on the crystal's structure and ground state.", "The gap in r²SCAN is typically 20 to 30% too narrow, by our tests."], "values": {"powder_d_pm_per_V": 3.0, "largest_d_with_pump_and_harmonic_polarised_alike_pm_per_V": 4.39, "light_polarised_for_that_d": "at θ = 71° from z and φ = 0° from x", "d_pm_per_V": {"d33": -3.31, "d11": 3.19, "d12": -2.94, "d32": 2.17, "d31": 2.14, "d13": -0.22}, "refractive_indices_for_light_polarised": {"at θ = 46° from z and φ = 180° from x": 2.267, "along b": 2.268, "at θ = 44° from z and φ = 0° from x": 2.274}, "miller_ratio_pm_per_V": 0.042}, "structure": {"cell": {"a": 6.624, "b": 11.589, "c": 6.565, "beta": 108.44}, "sites": [["Mg", "4a", 0, 0.0877, 0], ["Be", "4a", 0.0024, 0.4167, 0.9946], ["Be", "4a", 0.4961, 0.2431, 0.9937], ["Se", "4a", 0.3549, 0.3986, 0.0964], ["Se", "4a", 0.3594, 0.2315, 0.6274], ["Se", "4a", 0.4054, 0.0803, 0.1305]], "relaxed_in": "r²SCAN", "starting_structure": "a calculated one from the Alexandria database"}, "ground_state": {"method": "r²SCAN", "program": "dft", "energy_above_hull_meV_per_atom": 51, "magnetic_order": "none"}, "run_times": {"this_property": ["r²SCAN DFPT Raman tensors and χ⁽²⁾ with their ground state (12 atoms, 3×3×3 k-mesh, 5×5×5 k-mesh for the density and further k-points of its own for the field's response): 2.5 min on 16 vCPUs (AMD EPYC)."]}}